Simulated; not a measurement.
{"formula": "NaYCdF6", "space_group": "P3", "property": "band gap", "method": {"name": "HSE06, without phonons or spin–orbit coupling, but for the values that name the coupling", "program": "dft"}, "notes": ["HSE06's band edges were sought on its k-mesh, at points where the ground state's bands lie at or near their edges, and where its own levels pointed to a narrower gap. So a place that symmetry doesn't fix is usually taken from those bands, and is only rough.", "Coordinates of k are in the reciprocal axes of the conventional cell."], "values": {"band_gap_eV": 7.47, "gap_type": "indirect", "valence_top_at": "near k = (0, 0, 0.36)", "conduction_bottom_at": "Γ", "least_direct_gap_eV": 7.59, "least_direct_gap_at": "Γ", "band_gap_with_spin_orbit_eV": 7.45}, "structure": {"cell": {"a": 5.941, "c": 3.527}, "sites": [["Na", "1a", 0, 0, 0], ["Y", "1b", "1/3", "2/3", 0.3118], ["Cd", "1c", "2/3", "1/3", 0.8008], ["F", "3d", 0.091, 0.4008, 0.8094], ["F", "3d", 0.3802, 0.3075, 0.3049]], "relaxed_in": "r²SCAN", "starting_structure": "a calculated one, made by putting other elements into a structure from the Materials Project or the Crystallography Open Database and relaxing it with the learned potential PET-OMat"}, "ground_state": {"method": "r²SCAN", "program": "dft", "energy_above_hull_meV_per_atom": 0, "band_gap_eV": 6.06, "magnetic_order": "none"}, "notes_on_the_results": {"notes": ["The gap with spin–orbit coupling is HSE06's, less the 0.02 eV that the coupling takes from the gap in r²SCAN on this structure."], "on_the_method": {"known_error": "In our tests on 19 halides to which it gave over 6 eV, HSE06 was 2 eV narrower than the measured gap on average."}}, "run_times": {"this_property": ["HSE06 single point with band energies (9 atoms, 48 k-points, bands at 1 k-point): 10 s on 16 vCPUs (AMD EPYC).", "r²SCAN+SOC single point with band energies (9 atoms, 112 k-points, with a search for the band edges over many further k-points): 10 s on 16 vCPUs (AMD EPYC).", "Together these used 5.3 vCPU-minutes.", "Of these, the runs added for a study of the band edges with spin–orbit coupling (methods run: r²SCAN+SOC) used 2.7 vCPU-minutes.", "A calculation may also rest on runs that weren't added for it."]}}